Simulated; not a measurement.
{"formula": "K3B3O4(OH)4·2H2O", "space_group": "Cmc2_1", "property": "Raman spectrum", "method": {"name": "harmonic modes at Γ, from force constants, Born charges and Raman tensors by perturbation theory in r²SCAN, with Placzek's formula for a powder's areas at 532 nm and 300 K, off resonance", "program": "The DFT code, with our own scripts for the modes, their symmetries and their areas", "known_error": "In our tests on 40 insulators, half of 110 measured Raman lines were met within 1.4%, and nine in ten within 7%; the line of largest area was the one that is measured strongest in 8 of 10 crystals (whose spectra we took from memory), and no efficiency was set against a measured one."}, "notes": ["Strongest means of largest area. Widths aren't calculated, and a narrow line may stand taller.", "Only a few kinds of bond are examined in naming a mode's motion, so it may also stretch others.", "Polar modes are given at their transverse frequencies, with only the Raman area that is scattered within about 15 cm⁻¹ of those. Their longitudinal and oblique waves scatter at other frequencies, and are left out of the lines, the total and the shares.", "Stability away from Γ wasn't calculated.", "The remaining notes are on the crystal's structure and ground state.", "The gap in r²SCAN is typically 20 to 30% too narrow, by our tests."], "values": {"lines_allowed_by_symmetry": 141, "strongest_line_cm-1": 3270, "strongest_line_percent_of_area": 25, "strongest_line_efficiency_1e-9_per_cm_per_sr": 45, "total_efficiency_1e-9_per_cm_per_sr": 180, "lines": [{"frequency_cm-1": 52, "symmetry": "A2", "area_percent_of_strongest": "<1", "kinetic_energy_and_motion": "O 49%, K 42%"}, {"frequency_cm-1": 54, "symmetry": "A1", "area_percent_of_strongest": 1, "kinetic_energy_and_motion": "K 46%, O 44%"}, {"frequency_cm-1": 70, "symmetry": "A1", "area_percent_of_strongest": 1, "kinetic_energy_and_motion": "O 48%, K 43%"}, {"frequency_cm-1": 84, "symmetry": "B2", "area_percent_of_strongest": "<1", "kinetic_energy_and_motion": "K 71%, O 24%"}, {"frequency_cm-1": 89, "symmetry": "B1", "area_percent_of_strongest": "<1", "kinetic_energy_and_motion": "K 82%"}, {"frequency_cm-1": 94, "symmetry": "A1", "area_percent_of_strongest": "<1", "kinetic_energy_and_motion": "K 85%"}, {"frequency_cm-1": 95, "symmetry": "A2", "area_percent_of_strongest": "<1", "kinetic_energy_and_motion": "K 65%, O 29%"}, {"frequency_cm-1": 95, "symmetry": "B2", "area_percent_of_strongest": "<1", "kinetic_energy_and_motion": "K 81%, O 16%"}, {"frequency_cm-1": 100, "symmetry": "A2", "area_percent_of_strongest": "<1", "kinetic_energy_and_motion": "K 89%"}, {"frequency_cm-1": 102, "symmetry": "B1", "area_percent_of_strongest": 1, "kinetic_energy_and_motion": "K 75%, O 22%"}, {"frequency_cm-1": 105, "symmetry": "B2", "area_percent_of_strongest": 2, "kinetic_energy_and_motion": "O 71%, K 21%; turns H₄B₃O₈ groups"}, {"frequency_cm-1": 114, "symmetry": "A1", "area_percent_of_strongest": "<1", "kinetic_energy_and_motion": "K 83%"}, {"frequency_cm-1": 115, "symmetry": "A2", "area_percent_of_strongest": "<1", "kinetic_energy_and_motion": "K 79%, O 18%"}, {"frequency_cm-1": 119, "symmetry": "A1", "area_percent_of_strongest": "<1", "kinetic_energy_and_motion": "K 72%, O 26%"}, {"frequency_cm-1": 119, "symmetry": "B1", "area_percent_of_strongest": "<1", "kinetic_energy_and_motion": "K 69%, O 27%"}, {"frequency_cm-1": 120, "symmetry": "B2", "area_percent_of_strongest": "<1", "kinetic_energy_and_motion": "K 64%, O 31%"}, {"frequency_cm-1": 121, "symmetry": "A2", "area_percent_of_strongest": "<1", "kinetic_energy_and_motion": "O 77%, K 16%"}, {"frequency_cm-1": 131, "symmetry": "B1", "area_percent_of_strongest": 4, "kinetic_energy_and_motion": "O 73%, K 24%; bends H₄B₃O₈ groups"}, {"frequency_cm-1": 134, "symmetry": "A2", "area_percent_of_strongest": "<1", "kinetic_energy_and_motion": "O 56%, K 38%"}, {"frequency_cm-1": 135, "symmetry": "B2", "area_percent_of_strongest": "<1", "kinetic_energy_and_motion": "K 65%, O 32%"}, {"frequency_cm-1": 142, "symmetry": "B1", "area_percent_of_strongest": "<1", "kinetic_energy_and_motion": "O 68%, K 25%"}, {"frequency_cm-1": 143, "symmetry": "A1", "area_percent_of_strongest": "<1", "kinetic_energy_and_motion": "O 53%, K 42%"}, {"frequency_cm-1": 152, "symmetry": "B2", "area_percent_of_strongest": "<1", "kinetic_energy_and_motion": "O 54%, K 44%"}, {"frequency_cm-1": 152, "symmetry": "B1", "area_percent_of_strongest": "<1", "kinetic_energy_and_motion": "O 55%, K 40%"}, {"frequency_cm-1": 158, "symmetry": "A2", "area_percent_of_strongest": "<1", "kinetic_energy_and_motion": "O 66%, K 29%"}, {"frequency_cm-1": 165, "symmetry": "B2", "area_percent_of_strongest": "<1", "kinetic_energy_and_motion": "K 50%, O 40%"}, {"frequency_cm-1": 168, "symmetry": "B1", "area_percent_of_strongest": "<1", "kinetic_energy_and_motion": "O 57%, K 36%"}, {"frequency_cm-1": 168, "symmetry": "A1", "area_percent_of_strongest": "<1", "kinetic_energy_and_motion": "O 82%; shifts H₂O groups"}, {"frequency_cm-1": 173, "symmetry": "A1", "area_percent_of_strongest": "<1", "kinetic_energy_and_motion": "O 70%, K 25%"}, {"frequency_cm-1": 177, "symmetry": "B2", "area_percent_of_strongest": "<1", "kinetic_energy_and_motion": "O 78%; shifts H₂O groups"}, {"frequency_cm-1": 182, "symmetry": "A2", "area_percent_of_strongest": "<1", "kinetic_energy_and_motion": "O 64%, K 30%"}, {"frequency_cm-1": 194, "symmetry": "B1", "area_percent_of_strongest": "<1", "kinetic_energy_and_motion": "O 89%; shifts H₂O groups"}, {"frequency_cm-1": 203, "symmetry": "A2", "area_percent_of_strongest": "<1", "kinetic_energy_and_motion": "O 84%; shifts H₂O groups"}, {"frequency_cm-1": 203, "symmetry": "A1", "area_percent_of_strongest": "<1", "kinetic_energy_and_motion": "O 63%, K 29%"}, {"frequency_cm-1": 210, "symmetry": "B1", "area_percent_of_strongest": 1, "kinetic_energy_and_motion": "O 83%"}, {"frequency_cm-1": 211, "symmetry": "B2", "area_percent_of_strongest": "<1", "kinetic_energy_and_motion": "O 56%, K 39%"}, {"frequency_cm-1": 213, "symmetry": "A2", "area_percent_of_strongest": "<1", "kinetic_energy_and_motion": "O 86%"}, {"frequency_cm-1": 220, "symmetry": "B2", "area_percent_of_strongest": "<1", "kinetic_energy_and_motion": "O 88%; bends H₄B₃O₈ groups"}, {"frequency_cm-1": 222, "symmetry": "A1", "area_percent_of_strongest": 1, "kinetic_energy_and_motion": "O 81%"}, {"frequency_cm-1": 238, "symmetry": "B2", "area_percent_of_strongest": "<1", "kinetic_energy_and_motion": "O 85%; shifts H₂O groups"}, {"frequency_cm-1": 246, "symmetry": "A1", "area_percent_of_strongest": 2, "kinetic_energy_and_motion": "O 83%"}, {"frequency_cm-1": 262, "symmetry": "A2", "area_percent_of_strongest": "<1", "kinetic_energy_and_motion": "O 85%; shifts H₂O groups"}, {"frequency_cm-1": 268, "symmetry": "B1", "area_percent_of_strongest": "<1", "kinetic_energy_and_motion": "O 86%; shifts H₂O groups"}, {"frequency_cm-1": 274, "symmetry": "A1", "area_percent_of_strongest": 4, "kinetic_energy_and_motion": "O 90%; shifts H₂O groups"}, {"frequency_cm-1": 279, "symmetry": "B2", "area_percent_of_strongest": 3, "kinetic_energy_and_motion": "O 88%; shifts H₂O groups"}, {"frequency_cm-1": 343, "symmetry": "B1", "area_percent_of_strongest": 1, "kinetic_energy_and_motion": "O 92%; bends H₄B₃O₈ groups"}, {"frequency_cm-1": 346, "symmetry": "A2", "area_percent_of_strongest": 1, "kinetic_energy_and_motion": "O 91%; bends H₄B₃O₈ groups"}, {"frequency_cm-1": 350, "symmetry": "A2", "area_percent_of_strongest": 3, "kinetic_energy_and_motion": "O 89%; bends H₄B₃O₈ groups"}, {"frequency_cm-1": 364, "symmetry": "B2", "area_percent_of_strongest": "<1", "kinetic_energy_and_motion": "O 87%; bends H₄B₃O₈ groups"}, {"frequency_cm-1": 365, "symmetry": "B1", "area_percent_of_strongest": "<1", "kinetic_energy_and_motion": "O 86%; bends H₄B₃O₈ groups"}, {"frequency_cm-1": 369, "symmetry": "A1", "area_percent_of_strongest": 5, "kinetic_energy_and_motion": "O 88%; bends H₄B₃O₈ groups"}, {"frequency_cm-1": 388, "symmetry": "A1", "area_percent_of_strongest": 1, "kinetic_energy_and_motion": "O 93%; bends H₄B₃O₈ groups"}, {"frequency_cm-1": 391, "symmetry": "B2", "area_percent_of_strongest": "<1", "kinetic_energy_and_motion": "O 93%; bends H₄B₃O₈ groups"}, {"frequency_cm-1": 408, "symmetry": "A2", "area_percent_of_strongest": "<1", "kinetic_energy_and_motion": "O 97%; bends H₄B₃O₈ groups"}, {"frequency_cm-1": 412, "symmetry": "B1", "area_percent_of_strongest": "<1", "kinetic_energy_and_motion": "O 96%; bends H₄B₃O₈ groups"}, {"frequency_cm-1": 430, "symmetry": "A1", "area_percent_of_strongest": "<1", "kinetic_energy_and_motion": "O 87%; bends H₄B₃O₈ groups"}, {"frequency_cm-1": 436, "symmetry": "B2", "area_percent_of_strongest": 1, "kinetic_energy_and_motion": "O 90%; bends H₄B₃O₈ groups"}, {"frequency_cm-1": 477, "symmetry": "A1", "area_percent_of_strongest": 1, "kinetic_energy_and_motion": "O 83%, B 16%; bends H₄B₃O₈ groups"}, {"frequency_cm-1": 488, "symmetry": "B2", "area_percent_of_strongest": "<1", "kinetic_energy_and_motion": "O 81%, B 16%; bends H₄B₃O₈ groups"}, {"frequency_cm-1": 504, "symmetry": "B1", "area_percent_of_strongest": "<1", "kinetic_energy_and_motion": "O 85%; bends H₄B₃O₈ groups"}, {"frequency_cm-1": 504, "symmetry": "A2", "area_percent_of_strongest": "<1", "kinetic_energy_and_motion": "O 85%; bends H₄B₃O₈ groups"}, {"frequency_cm-1": 541, "symmetry": "B1", "area_percent_of_strongest": "<1", "kinetic_energy_and_motion": "O 81%; bends H₄B₃O₈ groups"}, {"frequency_cm-1": 543, "symmetry": "A2", "area_percent_of_strongest": "<1", "kinetic_energy_and_motion": "O 80%; bends H₄B₃O₈ groups"}, {"frequency_cm-1": 567, "symmetry": "A1", "area_percent_of_strongest": 3, "kinetic_energy_and_motion": "O 88%; bends H₄B₃O₈ groups"}, {"frequency_cm-1": 569, "symmetry": "B2", "area_percent_of_strongest": "<1", "kinetic_energy_and_motion": "O 88%; bends H₄B₃O₈ groups"}, {"frequency_cm-1": 608, "symmetry": "B1", "area_percent_of_strongest": "<1", "kinetic_energy_and_motion": "O 55%, B 35%; bends H₄B₃O₈ groups"}, {"frequency_cm-1": 612, "symmetry": "A2", "area_percent_of_strongest": "<1", "kinetic_energy_and_motion": "O 56%, B 34%; bends H₄B₃O₈ groups"}, {"frequency_cm-1": 624, "symmetry": "B2", "area_percent_of_strongest": "<1", "kinetic_energy_and_motion": "O 86%; bends H₄B₃O₈ groups"}, {"frequency_cm-1": 627, "symmetry": "A1", "area_percent_of_strongest": 17, "kinetic_energy_and_motion": "O 84%; bends H₄B₃O₈ groups"}, {"frequency_cm-1": 711, "symmetry": "A1", "area_percent_of_strongest": 3, "kinetic_energy_and_motion": "B 57%, O 41%; bends H₄B₃O₈ groups"}, {"frequency_cm-1": 713, "symmetry": "B2", "area_percent_of_strongest": "<1", "kinetic_energy_and_motion": "B 53%, O 41%; bends H₄B₃O₈ groups"}, {"frequency_cm-1": 728, "symmetry": "A1", "area_percent_of_strongest": 4, "kinetic_energy_and_motion": "O 75%, B 19%"}, {"frequency_cm-1": 729, "symmetry": "B2", "area_percent_of_strongest": "<1", "kinetic_energy_and_motion": "O 73%, B 20%"}, {"frequency_cm-1": 765, "symmetry": "B1", "area_percent_of_strongest": "<1", "kinetic_energy_and_motion": "H 92%; turns H₂O groups"}, {"frequency_cm-1": 766, "symmetry": "A2", "area_percent_of_strongest": "<1", "kinetic_energy_and_motion": "H 86%; turns H₂O groups"}, {"frequency_cm-1": 793, "symmetry": "A2", "area_percent_of_strongest": "<1", "kinetic_energy_and_motion": "O 63%, H 21%, B 16%; stretches B–O"}, {"frequency_cm-1": 793, "symmetry": "B1", "area_percent_of_strongest": "<1", "kinetic_energy_and_motion": "O 71%, B 18%; stretches B–O"}, {"frequency_cm-1": 802, "symmetry": "A1", "area_percent_of_strongest": "<1", "kinetic_energy_and_motion": "H 89%; turns H₂O groups"}, {"frequency_cm-1": 804, "symmetry": "B2", "area_percent_of_strongest": "<1", "kinetic_energy_and_motion": "H 86%; turns H₂O groups"}, {"frequency_cm-1": 820, "symmetry": "A2", "area_percent_of_strongest": "<1", "kinetic_energy_and_motion": "H 76%; bends H₄B₃O₈ groups"}, {"frequency_cm-1": 824, "symmetry": "B1", "area_percent_of_strongest": "<1", "kinetic_energy_and_motion": "H 88%; bends H₄B₃O₈ groups"}, {"frequency_cm-1": 839, "symmetry": "B1", "area_percent_of_strongest": "<1", "kinetic_energy_and_motion": "H 78%"}, {"frequency_cm-1": 840, "symmetry": "A2", "area_percent_of_strongest": "<1", "kinetic_energy_and_motion": "H 84%; turns H₂O groups"}, {"frequency_cm-1": 852, "symmetry": "A1", "area_percent_of_strongest": 1, "kinetic_energy_and_motion": "H 69%, B 16%, O 15%"}, {"frequency_cm-1": 856, "symmetry": "B2", "area_percent_of_strongest": "<1", "kinetic_energy_and_motion": "H 73%; turns H₂O groups"}, {"frequency_cm-1": 876, "symmetry": "B2", "area_percent_of_strongest": "<1", "kinetic_energy_and_motion": "H 43%, O 29%, B 28%"}, {"frequency_cm-1": 881, "symmetry": "A1", "area_percent_of_strongest": 1, "kinetic_energy_and_motion": "H 36%, O 36%, B 28%; stretches B–O"}, {"frequency_cm-1": 890, "symmetry": "A2", "area_percent_of_strongest": 1, "kinetic_energy_and_motion": "B 49%, H 28%, O 23%; stretches B–O antisymmetrically"}, {"frequency_cm-1": 898, "symmetry": "B1", "area_percent_of_strongest": "<1", "kinetic_energy_and_motion": "B 45%, H 29%, O 26%; stretches B–O antisymmetrically"}, {"frequency_cm-1": 902, "symmetry": "A1", "area_percent_of_strongest": "<1", "kinetic_energy_and_motion": "H 79%; bends H₄B₃O₈ groups"}, {"frequency_cm-1": 915, "symmetry": "B2", "area_percent_of_strongest": "<1", "kinetic_energy_and_motion": "H 81%; bends H₄B₃O₈ groups"}, {"frequency_cm-1": 919, "symmetry": "B1", "area_percent_of_strongest": "<1", "kinetic_energy_and_motion": "B 54%, O 23%, H 23%; stretches B–O antisymmetrically"}, {"frequency_cm-1": 924, "symmetry": "A2", "area_percent_of_strongest": "<1", "kinetic_energy_and_motion": "B 42%, H 34%, O 24%; stretches B–O antisymmetrically"}, {"frequency_cm-1": 928, "symmetry": "A1", "area_percent_of_strongest": "<1", "kinetic_energy_and_motion": "H 42%, B 42%, O 17%"}, {"frequency_cm-1": 932, "symmetry": "B2", "area_percent_of_strongest": "<1", "kinetic_energy_and_motion": "H 61%, B 26%"}, {"frequency_cm-1": 940, "symmetry": "A1", "area_percent_of_strongest": "<1", "kinetic_energy_and_motion": "H 87%; bends H₄B₃O₈ groups"}, {"frequency_cm-1": 969, "symmetry": "B1", "area_percent_of_strongest": 1, "kinetic_energy_and_motion": "H 68%, B 21%; turns H₂O groups"}, {"frequency_cm-1": 970, "symmetry": "A2", "area_percent_of_strongest": "<1", "kinetic_energy_and_motion": "H 80%; turns H₂O groups"}, {"frequency_cm-1": 972, "symmetry": "B2", "area_percent_of_strongest": "<1", "kinetic_energy_and_motion": "H 73%, O 17%"}, {"frequency_cm-1": 994, "symmetry": "B1", "area_percent_of_strongest": "<1", "kinetic_energy_and_motion": "H 90%; bends H₄B₃O₈ groups"}, {"frequency_cm-1": 996, "symmetry": "A2", "area_percent_of_strongest": "<1", "kinetic_energy_and_motion": "H 74%, B 17%"}, {"frequency_cm-1": 1004, "symmetry": "A1", "area_percent_of_strongest": "<1", "kinetic_energy_and_motion": "H 61%, B 28%"}, {"frequency_cm-1": 1009, "symmetry": "B2", "area_percent_of_strongest": "<1", "kinetic_energy_and_motion": "B 47%, H 33%, O 20%; stretches B–O antisymmetrically"}, {"frequency_cm-1": 1032, "symmetry": "A1", "area_percent_of_strongest": 1, "kinetic_energy_and_motion": "O 50%, B 28%, H 22%; stretches B–O antisymmetrically"}, {"frequency_cm-1": 1038, "symmetry": "B2", "area_percent_of_strongest": "<1", "kinetic_energy_and_motion": "O 52%, B 30%, H 18%; stretches B–O antisymmetrically"}, {"frequency_cm-1": 1040, "symmetry": "A2", "area_percent_of_strongest": "<1", "kinetic_energy_and_motion": "O 49%, B 36%, H 16%; stretches B–O antisymmetrically"}, {"frequency_cm-1": 1047, "symmetry": "B1", "area_percent_of_strongest": "<1", "kinetic_energy_and_motion": "O 45%, B 38%, H 16%; stretches B–O antisymmetrically"}, {"frequency_cm-1": 1054, "symmetry": "A1", "area_percent_of_strongest": "<1", "kinetic_energy_and_motion": "B 42%, H 29%, O 29%; stretches B–O"}, {"frequency_cm-1": 1074, "symmetry": "B2", "area_percent_of_strongest": "<1", "kinetic_energy_and_motion": "B 43%, H 39%, O 18%; stretches B–O"}, {"frequency_cm-1": 1156, "symmetry": "B1", "area_percent_of_strongest": "<1", "kinetic_energy_and_motion": "H 80%; bends H₄B₃O₈ groups"}, {"frequency_cm-1": 1169, "symmetry": "A2", "area_percent_of_strongest": "<1", "kinetic_energy_and_motion": "H 77%; bends H₄B₃O₈ groups"}, {"frequency_cm-1": 1227, "symmetry": "A2", "area_percent_of_strongest": "<1", "kinetic_energy_and_motion": "H 62%, B 26%; bends H₄B₃O₈ groups"}, {"frequency_cm-1": 1233, "symmetry": "B2", "area_percent_of_strongest": "<1", "kinetic_energy_and_motion": "H 79%; bends H₄B₃O₈ groups"}, {"frequency_cm-1": 1237, "symmetry": "B1", "area_percent_of_strongest": "<1", "kinetic_energy_and_motion": "H 58%, B 29%; bends H₄B₃O₈ groups"}, {"frequency_cm-1": 1245, "symmetry": "A1", "area_percent_of_strongest": 3, "kinetic_energy_and_motion": "H 79%; bends H₄B₃O₈ groups"}, {"frequency_cm-1": 1282, "symmetry": "A1", "area_percent_of_strongest": "<1", "kinetic_energy_and_motion": "H 58%, B 33%; bends H₄B₃O₈ groups"}, {"frequency_cm-1": 1300, "symmetry": "B2", "area_percent_of_strongest": "<1", "kinetic_energy_and_motion": "H 65%, B 26%; bends H₄B₃O₈ groups"}, {"frequency_cm-1": 1313, "symmetry": "A2", "area_percent_of_strongest": "<1", "kinetic_energy_and_motion": "B 53%, H 24%, O 24%; stretches B–O"}, {"frequency_cm-1": 1331, "symmetry": "B1", "area_percent_of_strongest": "<1", "kinetic_energy_and_motion": "B 51%, H 26%, O 23%; stretches B–O"}, {"frequency_cm-1": 1347, "symmetry": "A1", "area_percent_of_strongest": 5, "kinetic_energy_and_motion": "B 71%, O 22%; stretches B–O"}, {"frequency_cm-1": 1350, "symmetry": "B2", "area_percent_of_strongest": "<1", "kinetic_energy_and_motion": "B 73%, O 24%; stretches B–O"}, {"frequency_cm-1": 1695, "symmetry": "B1", "area_percent_of_strongest": "<1", "kinetic_energy_and_motion": "H 95%; bends H₂O groups"}, {"frequency_cm-1": 1697, "symmetry": "A2", "area_percent_of_strongest": "<1", "kinetic_energy_and_motion": "H 94%; bends H₂O groups"}, {"frequency_cm-1": 1704, "symmetry": "B2", "area_percent_of_strongest": "<1", "kinetic_energy_and_motion": "H 94%; bends H₂O groups"}, {"frequency_cm-1": 1705, "symmetry": "A1", "area_percent_of_strongest": "<1", "kinetic_energy_and_motion": "H 94%; bends H₂O groups"}, {"frequency_cm-1": 2901, "symmetry": "A2", "area_percent_of_strongest": 21, "kinetic_energy_and_motion": "H 93%; stretches O–H"}, {"frequency_cm-1": 2901, "symmetry": "B1", "area_percent_of_strongest": 6, "kinetic_energy_and_motion": "H 93%; stretches O–H"}, {"frequency_cm-1": 3004, "symmetry": "A1", "area_percent_of_strongest": 30, "kinetic_energy_and_motion": "H 93%; stretches O–H"}, {"frequency_cm-1": 3007, "symmetry": "B2", "area_percent_of_strongest": 14, "kinetic_energy_and_motion": "H 93%; stretches O–H"}, {"frequency_cm-1": 3270, "symmetry": "A1", "area_percent_of_strongest": 100, "kinetic_energy_and_motion": "H 94%; stretches O–H"}, {"frequency_cm-1": 3273, "symmetry": "B2", "area_percent_of_strongest": 3, "kinetic_energy_and_motion": "H 94%; stretches O–H"}, {"frequency_cm-1": 3311, "symmetry": "B1", "area_percent_of_strongest": "<1", "kinetic_energy_and_motion": "H 94%; stretches O–H"}, {"frequency_cm-1": 3318, "symmetry": "A2", "area_percent_of_strongest": "<1", "kinetic_energy_and_motion": "H 94%; stretches O–H"}, {"frequency_cm-1": 3428, "symmetry": "B1", "area_percent_of_strongest": 25, "kinetic_energy_and_motion": "H 94%; stretches O–H"}, {"frequency_cm-1": 3430, "symmetry": "A2", "area_percent_of_strongest": 6, "kinetic_energy_and_motion": "H 94%; stretches O–H"}, {"frequency_cm-1": 3453, "symmetry": "A2", "area_percent_of_strongest": 11, "kinetic_energy_and_motion": "H 94%; stretches O–H"}, {"frequency_cm-1": 3460, "symmetry": "A1", "area_percent_of_strongest": 25, "kinetic_energy_and_motion": "H 94%; stretches O–H"}, {"frequency_cm-1": 3461, "symmetry": "B1", "area_percent_of_strongest": 5, "kinetic_energy_and_motion": "H 94%; stretches O–H"}, {"frequency_cm-1": 3469, "symmetry": "B2", "area_percent_of_strongest": 1, "kinetic_energy_and_motion": "H 94%; stretches O–H"}, {"frequency_cm-1": 3491, "symmetry": "A1", "area_percent_of_strongest": 47, "kinetic_energy_and_motion": "H 94%; stretches O–H"}, {"frequency_cm-1": 3504, "symmetry": "B2", "area_percent_of_strongest": 11, "kinetic_energy_and_motion": "H 94%; stretches O–H"}], "optical_modes_by_where_symmetry_allows_them": {"Raman": "34A2", "Raman and infrared": "37A1 + 33B1 + 37B2"}, "mean_electronic_permittivity": 2.32}, "structure": {"cell": {"a": 13.612, "b": 7.797, "c": 8.989}, "sites": [["K", "4a", 0, 0.0623, 0], ["K", "8b", 0.2116, 0.4519, 0.0077], ["H", "8b", 0.0776, 0.272, 0.5356], ["H", "8b", 0.1007, 0.2225, 0.7596], ["H", "8b", 0.1601, 0.0484, 0.77], ["H", "8b", 0.2321, 0.2184, 0.2403], ["B", "4a", 0, 0.4779, 0.7421], ["B", "8b", 0.092, 0.2522, 0.3052], ["O", "4a", 0, 0.1685, 0.2745], ["O", "4a", 0, 0.3115, 0.697], ["O", "8b", 0.0882, 0.438, 0.2657], ["O", "8b", 0.1249, 0.2319, 0.4616], ["O", "8b", 0.1592, 0.1672, 0.8077], ["O", "8b", 0.169, 0.1677, 0.2122]], "relaxed_in": "r²SCAN", "starting_structure": "a measured one from the Crystallography Open Database"}, "ground_state": {"method": "r²SCAN", "program": "dft", "energy_above_hull_meV_per_atom": 0, "magnetic_order": "none"}, "notes_on_the_results": {"notes": ["In the vibration at 3270 cm⁻¹, with the largest move of an atom taken as 0.1 Å, the first-order changes of length include 0.00 to +0.11 Å for O–H (0.98 to 1.00 Å long, and changing most at 0.99).", "For the three strongest lines, the sites with at least 15% of the kinetic energy are: H3 (82%) in the A1 line at 3270 cm⁻¹; H1 (90%) in the A1 line at 3491 cm⁻¹; H2 (90%) in the A1 line at 3004 cm⁻¹. An element's sites are numbered in the structure's order."]}, "run_times": {"this_property": ["r²SCAN DFPT Γ-point phonons, permittivity and Born charges with their ground state (48 atoms, 3×3×3 k-mesh, further k-points of its own for the field's response): 4.8 min on 16 vCPUs (Intel Xeon).", "r²SCAN DFPT Raman tensors and χ⁽²⁾ with their ground state (48 atoms, 2×2×2 k-mesh, 3×3×3 k-mesh for the density and further k-points of its own for the field's response): 68 s on 16 vCPUs (AMD EPYC).", "Together these used 95 vCPU-minutes."]}}